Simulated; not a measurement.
{"formula": "CuAlTe2", "space_group": "I-42d", "property": "an insulator's quasiparticle gap, with spin–orbit coupling", "method": {"name": "G₀W₀ with spin–orbit coupling, starting from the crystal as relaxed in r²SCAN+rVV10", "program": "dft", "run_in": "G₀W₀ with spin–orbit coupling", "as_run": ["G₀W₀ from r²SCAN, by the DFT code, on the structure that r²SCAN+rVV10 relaxed in the DFT code, with the screening's full dependence on frequency and without phonons. Each band edge is then moved as spin–orbit coupling moves it in r²SCAN."], "by_quantity": ["band gap, least direct gap: G₀W₀ from r²SCAN, plus r²SCAN's shift by spin–orbit coupling"], "in_general": "One step of many-body perturbation theory corrects the band edges, usually r²SCAN's. With elements beyond Ni, each then moves as spin–orbit coupling moves it in r²SCAN. Excitons and phonons are left out. On 23 heavy-atom crystals it missed measured gaps by 0.2 eV on average and 0.9 at worst, mostly too wide. Beyond those, CsF's was 0.8 too narrow. Those tests extrapolated the basis, where this calculation takes the DFT code's correction for it, and their errors needn't hold where compact d or f levels form a band edge. The DFT code calculates the quasiparticle levels, and r²SCAN's with and without the coupling. Our own scripts extrapolate the first in k-points, apply the DFT code's correction for the incomplete basis, interpolate them onto the crystal's denser bands, and add the coupling's effect.", "caveats": ["No parameter was fitted to measurement, but r²SCAN is G₀W₀'s usual start here because it came nearest to measured gaps in tests, which may have included this crystal."]}, "notes": ["G₀W₀ from r²SCAN, by the DFT code, on the structure that r²SCAN+rVV10 relaxed in the DFT code, with the screening's full dependence on frequency and without phonons. Each band edge is then moved as spin–orbit coupling moves it in r²SCAN."], "caution": "Some of these results are doubtful; see the notes after them.", "structure": {"cell": {"a": 6.014, "c": 11.955}, "sites": [["Cu", "4a", 0, 0, 0], ["Al", "4b", 0, 0, 0.5], ["Te", "8d", 0.2408, 0.25, 0.125]], "relaxed_in": "r²SCAN+rVV10", "starting_structure": "a calculated one from the Materials Project"}, "values": {"band_gap_by_G₀W₀_plus_r²SCAN's_shift_by_spin–orbit_coupling_in_eV": 2.24, "least_direct_gap_by_G₀W₀_plus_r²SCAN's_shift_by_spin–orbit_coupling_in_eV": 2.24, "excess_of_the_least_direct_gap_over_the_band_gap_by_G₀W₀_plus_r²SCAN's_shift_by_spin–orbit_coupling_in_eV": 0}, "notes_on_the_results": {"notes": ["Band gap in G₀W₀, with spin–orbit coupling: 2.24 eV, direct, at Γ. Without the coupling the band gap is 2.39 eV. The steps and the error that follow are of that gap.", "In r²SCAN without rVV10, G₀W₀'s two edge states lie 1.72 eV apart. With bare exact exchange in place of r²SCAN's exchange and correlation they would lie 9.2 eV apart, so screening takes back 6.8 eV. The quasiparticles' weights Z are 0.75 at the top and 0.79 at the bottom.", "Convergence: 108 k-points, with the screening and the empty bands cut off at 100 eV, give an unconverged 2.11 eV between the final edge states. Extrapolating the mesh, from 32 and 108 points, changes that by +0.01 eV. The DFT code's own correction for the incomplete basis, taken from two further runs on that finer mesh, one without it and one with it and with the program's own choice of bands and screening cutoff, changes those states' separation by +0.27 eV. The numerical error is about ±0.25 eV, mostly from the basis. That error's share from the basis isn't measured for this crystal, but is taken as 40% of the correction, and at least 0.25 eV.", "The compact d levels of Cu converge very slowly with the basis in GW, so where they form a band edge, the gap rests on the DFT code's correction for that basis, and may be off by a few tenths of an eV."], "on_the_method": {"caveats": ["The compact d levels of Cu converge very slowly with the basis in GW, so where they form a band edge, the gap rests on the DFT code's correction for that basis, and may be off by a few tenths of an eV.", "The numerical error is about ±0.25 eV, mostly from the basis. That error's share from the basis isn't measured for this crystal, but is taken as 40% of the correction, and at least 0.25 eV."], "uncertainty_of_the_calculation": {"band gap": "0.25 eV"}}}, "run_times": {"this_calculation": ["G₀W₀@r²SCAN quasiparticle energies with their ground state, 2 runs (8 atoms, 545 bands, 100 eV screening cutoff): 25 s (16 k-points) and 51 s (32 k-points) on 4 vCPUs (AMD EPYC).", "G₀W₀@r²SCAN quasiparticle energies with their ground state (8 atoms, 108 k-points, 545 bands, 100 eV screening cutoff): 4.6 min on 16 vCPUs (Intel Xeon).", "r²SCAN+rVV10 single point with band energies, 2 runs (8 atoms, 75 k-points): 7 s (bands at 17 k-points) and 8 s (bands at 6 k-points) on 4 vCPUs (AMD EPYC).", "G₀W₀@r²SCAN quasiparticle energies without the basis correction, with their ground state (8 atoms, 108 k-points, 545 bands, 100 eV screening cutoff): 61 s on 16 vCPUs (Intel Xeon).", "G₀W₀@r²SCAN quasiparticle energies with the basis correction, with their ground state (8 atoms, 108 k-points, 340 bands, 100 eV screening cutoff): 56 s on 16 vCPUs (Intel Xeon).", "r²SCAN single point, 2 runs (8 atoms): 8 s (75 k-points) and 12 s (200 k-points) on 4 vCPUs (AMD EPYC).", "r²SCAN single point with band energies, 2 runs (8 atoms, 75 k-points): 7 s (bands at 27 k-points) and 10 s (bands at 49 k-points) on 4 vCPUs (AMD EPYC).", "r²SCAN+SOC single point with band energies (8 atoms, 75 k-points, with a search for the band edges over many further k-points): 13 s on 16 vCPUs (AMD EPYC).", "Together these used 1.9 vCPU-hours."]}}